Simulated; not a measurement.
{"formula": "C28H28N2O8", "space_group": "P-1", "property": "relaxed structure and formation energy", "method": {"name": "r²SCAN+rVV10", "program": "dft", "known_error": "On molecular and organic crystals with hydrogen in our tests, none with a Hubbard U, it put 14 formation energies 0.1 eV per atom below their measured enthalpies, and made volumes 5% too small, on average. Its competing phases and elements may have used any of our builds. Put on one zero, their energies agreed within 0.13 meV per atom in nine of ten, but about one magnetic run in fifty ended in another state."}, "notes": ["The hull is built from a list of measured and predicted phases of these elements, in the same method. Most of those were relaxed by a learned potential and then loosely by DFT, which in a few left the potential's cell as it was.", "The formation energy leaves out zero-point energy, which matters with so much hydrogen.", "The cohesive energy is relative to free atoms, and not to free molecules.", "An organic compound can lie far above the hull and still keep, since its bonds change only over high barriers.", "The groups are judged by their atoms' distances, and leave out bonds to metals.", "A label such as C1 counts that element's sites, in the structure's order.", "The formation energy is relative to graphite, H₂ molecules, O₂ molecules and N₂ molecules.", "Our list of phases has no other structure of this formula, so none was compared.", "In a crystal of molecules, the gap in r²SCAN+rVV10 was typically 35 to 45% narrower than by G₀W₀ in our tests."], "values": {"formation_energy_eV_per_atom": -0.277, "energy_above_hull_meV_per_atom": 187, "cohesive_energy_eV_per_atom": 5.03, "band_gap_eV": 2.66, "gap_is_direct": false, "least_direct_gap_eV": 2.83, "density_g_per_cm3": 1.43, "volume_Å3_per_atom": 9.19, "magnetic_order": "none", "covalent_groups_of_non_metals_per_formula_unit": {"C22H14O6": 1, "C3H7NO": 2}, "dimensions_of_bonding": 0, "is_polar": false, "nearest_neighbours_Å": {"H–O": 1.04, "C–H": 1.08, "C–O": 1.22, "C–N": 1.32, "C–C": 1.39}, "neighbours": {"C1, C5, C6, C8, C10 and C12": "1 H at 1.08 to 1.09 Å and 2 C at 1.39 to 1.40 Å (C–C–C 120 to 121°)", "C2, C11 and C14": "3 C at 1.39 to 1.50 Å", "C3 and C9": "3 H at 1.09 Å and 1 N at 1.45 Å", "C4": "1 O at 1.22 Å and 2 C at 1.47 and 1.50 Å", "C7": "1 H at 1.10 Å, 1 O at 1.25 Å and 1 N at 1.32 Å (O–C–N 123°)", "C13": "2 O at 1.22 and 1.31 Å (126° apart) and 1 C at 1.50 Å", "H1, H2, H3, H4, H5, H6, H7, H8, H9, H10, H11, H12 and H13": "1 C at 1.08 to 1.10 Å", "H14": "1 O at 1.04 Å, facing 1 O at 1.47 Å (O–H···O 167°)", "O1, O2 and O3": "1 C at 1.22 to 1.25 Å", "O4": "1 H at 1.04 Å and 1 C at 1.31 Å", "N": "3 C (1 at 1.32 and 2 at 1.45 Å)"}, "lowest_mixture_of_other_formulas": [{"formula": "C", "share_of_atoms": 0.402}, {"formula": "H2O", "space_group": "R-3", "share_of_atoms": 0.273, "formation_energy_eV_per_atom": -1.067, "structure_is_from": "the Materials Project"}, {"formula": "NH3·H2O", "space_group": "Pbca", "share_of_atoms": 0.212, "formation_energy_eV_per_atom": -0.675}, {"formula": "CH4", "space_group": "I-43m", "share_of_atoms": 0.114, "formation_energy_eV_per_atom": -0.258, "structure_is_from": "the Materials Project"}], "energy_above_that_mixture_meV_per_atom": 187}, "structure": {"cell": {"a": 5.784, "b": 8.511, "c": 12.641, "alpha": 91.36, "beta": 101.54, "gamma": 95.32}, "sites": [["C", "2i", -0.0186, 0.0901, 0.3363], ["C", "2i", 0.0578, 0.7724, 0.3518], ["C", "2i", 0.1324, 0.3109, 0.9595], ["C", "2i", 0.1002, 0.6042, 0.3517], ["C", "2i", 0.1678, 0.1847, 0.6936], ["C", "2i", 0.2054, 0.0265, 0.7002], ["C", "2i", 0.1716, 0.7337, 0.934], ["C", "2i", 0.2052, 0.0479, 0.3818], ["C", "2i", 0.22, 0.8818, 0.1036], ["C", "2i", 0.2433, 0.8899, 0.3904], ["C", "2i", 0.3159, 0.5566, 0.4259], ["C", "2i", 0.3502, 0.597, 0.5357], ["C", "2i", 0.4522, 0.4235, 0.2716], ["C", "2i", 0.4684, 0.4592, 0.3896], ["H", "2i", 0.0467, 0.7862, 0.6729], ["H", "2i", 0.094, 0.3746, 0.8849], ["H", "2i", 0.0572, 0.647, 0.8763], ["H", "2i", 0.0984, 0.9556, 0.1322], ["H", "2i", 0.2129, 0.3931, 0.0271], ["H", "2i", 0.2575, 0.2255, 0.9506], ["H", "2i", 0.2304, 0.6701, 0.5646], ["H", "2i", 0.3098, 0.2765, 0.7245], ["H", "2i", 0.379, -0.0078, 0.735], ["H", "2i", 0.3077, 0.8171, 0.1714], ["H", "2i", 0.3512, 0.1383, 0.4079], ["H", "2i", 0.3518, 0.9548, 0.0713], ["H", "2i", 0.4195, 0.8576, 0.4231], ["H", "2i", 0.4469, 0.7359, 0.8221], ["O", "2i", 0.0385, 0.4976, 0.7033], ["O", "2i", 0.3666, 0.7929, 0.918], ["O", "2i", 0.3922, 0.5184, 0.203], ["O", "2i", 0.4853, 0.7174, 0.7463], ["N", "2i", 0.0857, 0.7702, 0.02]], "relaxed_in": "r²SCAN+rVV10", "before_relaxation": {"source": "a measured one from the Crystallography Open Database", "space_group": "P-1", "cell": {"a": 6.043, "b": 8.595, "c": 13.211, "alpha": 95.57, "beta": 101.64, "gamma": 93.47}, "sites": [["C", "2i", 0.0089, 0.0792, 0.3391], ["C", "2i", 0.08, 0.7657, 0.3539], ["C", "2i", 0.1063, 0.2957, 0.969], ["C", "2i", 0.1153, 0.5968, 0.3563], ["C", "2i", 0.1356, 0.1898, 0.6872], ["C", "2i", 0.1692, 0.0339, 0.6933], ["C", "2i", 0.1857, 0.7393, 0.9313], ["C", "2i", 0.2228, 0.036, 0.3794], ["C", "2i", 0.2487, 0.8696, 0.1035], ["C", "2i", 0.2581, 0.8803, 0.3876], ["C", "2i", 0.3229, 0.5517, 0.429], ["C", "2i", 0.3485, 0.5954, 0.5346], ["C", "2i", 0.4642, 0.4173, 0.2794], ["C", "2i", 0.4763, 0.456, 0.3934], ["H", "2i", 0.0145, 0.8157, 0.6661], ["H", "2i", 0.0826, 0.3495, 0.9078], ["H", "2i", 0.0933, 0.6731, 0.8774], ["H", "2i", 0.1567, 0.9406, 0.1334], ["H", "2i", 0.1746, 0.3684, 0.0285], ["H", "2i", 0.2045, 0.2136, 0.9611], ["H", "2i", 0.2472, 0.6601, 0.5581], ["H", "2i", 0.2563, 0.2657, 0.7104], ["H", "2i", 0.3135, 0.0046, 0.7195], ["H", "2i", 0.3165, 0.8052, 0.1548], ["H", "2i", 0.3434, 0.1123, 0.4011], ["H", "2i", 0.3656, 0.9283, 0.0803], ["H", "2i", 0.4019, 0.8521, 0.4158], ["H", "2i", 0.4405, 0.729, 0.8009], ["O", "2i", 0.0209, 0.5054, 0.694], ["O", "2i", 0.3698, 0.7905, 0.9179], ["O", "2i", 0.4007, 0.5071, 0.2171], ["O", "2i", 0.4657, 0.7213, 0.742], ["N", "2i", 0.1101, 0.7718, 0.0166]]}}, "measured": ["The calculation began from the structure of COD 2212091 (Acta Crystallographica E, 2007, doi:10.1107/S1600536806055607)."], "notes_on_the_results": {"notes": ["DFT reaches this structure both by itself and after a learned potential has taken the relaxation's first steps. No distortion of lower symmetry was looked for, except any that an order of spins or orbitals brings, so the crystal may be unstable against one.", "Its volume ends 9% smaller than in the measured structure from which it began. The calculation leaves out thermal and zero-point expansion.", "The strongest bonds, judged by their lengths, form separate C₂₂H₁₄O₆ and C₃H₇ON groups, and the shortest contact between those is H–O at 1.47 Å. Between atoms other than H it is O–O at 2.49 Å.", "No moments survive from a start with parallel spins.", "The band gap is indirect, from Γ to the zone-boundary point k = (0.5, −0.5, 0). The least direct gap lies at the zone-boundary point k = (−0.5, 0.5, 0.5). Here k is in the reciprocal axes of the conventional cell."]}, "run_times": {"relaxation_and_ground_state": ["The learned potential PET-MAD, first guess at the structure, which DFT may not use (66 atoms): 54 s on 4 vCPUs (AMD EPYC).", "r²SCAN+rVV10 single point, 2 runs (66 atoms, 16 k-points, spin-polarised): 13 to 25 s each on 16 vCPUs (Intel Xeon).", "r²SCAN+rVV10 relaxation, 5 runs (66 atoms): from 18 s (16 k-points, 2 steps) to 99 s (16 k-points, 15 steps) on 16 vCPUs, summing to 3.6 min.", "r²SCAN+rVV10 single point with band energies, 2 runs (66 atoms, 16 k-points): 45 s (bands at 51 k-points) and 48 s (bands at 110 k-points) on 16 vCPUs (Intel Xeon).", "Together these used 96 vCPU-minutes."]}}